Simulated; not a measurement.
{"formula": "CuCrF5", "space_group": "C2/m", "property": "relaxed structure and formation energy", "method": {"name": "r²SCAN+U (U = 3 eV on Cu and 1 eV on Cr)", "program": "dft", "known_error": "On oxides, oxysalts and halides of mono- and divalent Cu in our tests, each left out of the fit of its elements' energies, it missed measured formation enthalpies by 0.02 eV per atom on average. Its competing phases and elements may have used any of our builds. Put on one zero, their energies agreed within 0.13 meV per atom in nine of ten, but about one magnetic run in fifty ended in another state."}, "notes": ["A learned potential took the relaxation's first steps, and DFT finished it. No distortion of lower symmetry was looked for, except any that an order of spins or orbitals brings, so the crystal may be unstable against one.", "The hull is built from a list of measured and predicted phases of these elements, in the same method. Most of those were relaxed by a learned potential and then loosely by DFT, which in a few left the potential's cell as it was.", "The energies of the metals with a U, and of O₂, F₂ and Cl₂, each have a shift that is fitted to measured formation enthalpies.", "In our tests on fluorides of Cr and Co, the method favoured the metal's higher valence by about 0.2 eV per metal atom, which bears on the energy above the hull.", "A label such as F1 counts that element's sites, in the structure's order.", "The formation energy is relative to Cu's fitted energy, Cr's fitted energy and F₂'s fitted energy.", "Its gap is called direct or indirect in the zone of the magnetic cell, which is twice as large as the crystal's primitive cell and folds its bands.", "In our tests on five chlorides and bromides, the gap in r²SCAN with a U was up to 1.5 eV too narrow. We have tested no fluoride, whose gap may be several eV too narrow.", "r²SCAN+U can choose the wrong magnetic order, or give one to a crystal that really has none.", "With a U, an order of the d orbitals can distort a crystal far more than it really does."], "caution": "Some of these results are doubtful; see the notes after them.", "structure": {"cell": {"a": 6.939, "b": 7.532, "c": 3.785, "beta": 114.61}, "sites": [["Cu", "2a", 0, 0, 0], ["Cr", "2b", 0, 0.5, 0], ["F", "2d", 0, 0.5, 0.5], ["F", "4g", 0, 0.248, 0], ["F", "4i", 0.1973, 0, 0.7626]], "relaxed_in": "r²SCAN+U (U = 3 eV on Cu and 1 eV on Cr)", "before_relaxation": {"source": "a calculated one from the Alexandria database", "space_group": "Immm", "cell": {"a": 3.8, "b": 6.399, "c": 7.594}, "sites": [["Cu", "2a", 0, 0, 0], ["Cr", "2c", 0.5, 0.5, 0], ["F", "2d", 0.5, 0, 0.5], ["F", "4h", 0, 0.3039, 0.5], ["F", "4i", 0, 0, 0.2436]]}}, "values": {"formation_energy_eV_per_atom": -2.506, "energy_above_hull_meV_per_atom": 39, "band_gap_eV": 2.15, "gap_is_direct": true, "least_direct_gap_eV": 2.15, "density_g_per_cm3": 3.89, "volume_Å3_per_atom": 12.85, "magnetic_order": "antiferromagnetic", "kind_of_order_is_decided_in_this_method": true, "net_moment_μB_per_formula_unit": 0.0, "dimensions_of_bonding": 3, "is_polar": false, "nearest_neighbours_Å": {"Cu–F": 1.87, "Cr–F": 1.89}, "neighbours": {"Cu": "6 F (2 at 1.87, 2 at 1.92 and 2 at 2.63 Å) [CuF₄ square]", "Cr": "6 F (2 at 1.89, 2 at 1.90 and 2 at 1.91 Å) [CrF₆ octahedron]", "F1": "2 Cr at 1.89 Å (180° apart)", "F2": "1 Cu at 1.87 Å and 1 Cr at 1.90 Å (Cu–F–Cr 180°)", "F3": "1 Cr at 1.91 Å and 2 Cu at 1.92 and 2.63 Å"}, "shortest_distances_of_other_pairs_Å": {"Cu–Cr": 3.47, "Cu–Cu": 3.78, "Cr–Cr": 3.78}, "lowest_mixture_of_other_formulas": [{"formula": "CrF3", "space_group": "R-3c", "share_of_atoms": 0.571, "formation_energy_eV_per_atom": -3.044, "structure_is_from": "the Materials Project"}, {"formula": "CuF2", "space_group": "P2_1/c", "share_of_atoms": 0.429, "formation_energy_eV_per_atom": -1.878, "structure_is_from": "the Materials Project"}], "energy_above_that_mixture_meV_per_atom": 39}, "notes_on_the_results": {"notes": ["The crystal's relaxation began in space group Immm with 7 atoms in the primitive cell, and didn't keep that symmetry.", "Through its 6 F, Cu shares edges with 2 Cu, and corners with 6 Cr. Through its 6 F, Cr shares corners with 6 Cu and 2 Cr (Cr–F–Cr 180°).", "Another structure of this formula, one from OQMD in space group C2/c, lies 13 meV per atom above the crystal.", "Occupations of the d shells' natural orbitals, out of 1 for each spin, with U = 1 eV on Cr and 3 eV on Cu: Cu, majority 1.00, 0.99 × 3, 0.98 and minority 1.00 × 2, 0.99, 0.98, 0.21; Cr, majority 0.97 × 3, 0.24, 0.22 and minority 0.19, 0.18, 0.09 × 3.", "The electrons with a U may settle in several states, and this is the lowest that a search found in this cell. The orbitals with a U have less symmetry than the starting structure, and the atoms were free to follow."]}, "run_times": {"relaxation_and_ground_state": ["The learned potential PET-OMat, first guess at the structure, which DFT may not use (7 atoms): 11 s on 4 vCPUs (AMD EPYC).", "r²SCAN+U single point, 39 runs: from 7 s (7 atoms, 96 k-points, light settings) to 48 s (28 atoms, 36 k-points, spin-polarised, light settings) on 4 vCPUs (Intel Xeon), summing to 10 min.", "r²SCAN+U single point, 10 runs (spin-polarised): from 9 s (28 atoms, 36 k-points, light settings) to 21 s (14 atoms, 243 k-points) on 16 vCPUs, summing to 2.4 min.", "r²SCAN+U search for the lowest filling of the orbitals, 3 runs (spin-polarised, light settings): from 11 s (14 atoms, 18 k-points) to 33 s (7 atoms, 36 k-points) on 4 vCPUs (Intel Xeon), summing to 70 s.", "r²SCAN+U relaxation, 2 runs (7 atoms, spin-polarised): 20 s (96 k-points, 6 steps) and 27 s (90 k-points, 5 steps) on 4 vCPUs (Intel Xeon).", "r²SCAN+U relaxation, 3 runs (14 atoms, spin-polarised): from 11 s (45 k-points, 5 steps) to 58 s (243 k-points, 8 steps) on 16 vCPUs (Intel Xeon), summing to 86 s.", "r²SCAN+U single point with band energies, 2 runs (14 atoms, 243 k-points, spin-polarised): 8 s (bands at 5 k-points) and 29 s (bands at 110 k-points) on 16 vCPUs.", "Together these used 2.0 vCPU-hours."]}}